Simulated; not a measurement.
{"formula": "Zr6In2C", "space_group": "P4/mmm", "property": "optical response and colour of a metal", "method": {"name": "r²SCAN", "program": "dft", "known_error": "In our tests on 21 metals, its reflectance near 633 nm missed the measured one by 4 percentage points in the median, but by 19 to 28 in copper, TiN and AuAl₂, and in an earlier test by 38 in VN."}, "notes": ["The spectrum is that of independent particles, without local fields or spin–orbit coupling. The free electrons' damping isn't calculated, but taken as 0.1 eV. The transitions between bands are smeared by 0.1 eV, and their lifetimes, which would smooth peaks and dips, are left out.", "A reflectance is a flat surface's at normal incidence, and the colour is that of its mirror reflection in daylight. They and ε are means over polarisations. The film is free-standing and has that mean ε, and the sunlight is AM1.5G. The sphere is far smaller than the wavelength, and a value for a range is a mean over photon energy.", "These are the figures of the magnetic order that is given, and can change much with that order. The plasma energy and colour can be far off if the moments are false.", "The lowest plasmon is taken as the first energy at which ε₁ rises through zero with an ε₂ under 2, or under 5 if that zero is sharp. The strongest peak of energy loss can lie far higher. Over 8 eV ε₁ often grazes zero, so the plasmon can be many eV wide, and another zero could have counted. Its energy hasn't been tested against measurement."], "caution": "The crystal's structure or ground state is in some doubt; see the notes after the results.", "structure": {"cell": {"a": 4.562, "c": 8.9}, "sites": [["Zr", "2e", 0, 0.5, 0.5], ["Zr", "2f", 0, 0.5, 0], ["Zr", "2g", 0, 0, 0.2592], ["In", "2h", 0.5, 0.5, 0.2502], ["C", "1a", 0, 0, 0]], "relaxed_in": "r²SCAN", "starting_structure": "a calculated one, made by putting other elements into a structure from the Materials Project or the Crystallography Open Database and relaxing it with the learned potential PET-OMat"}, "values": {"unscreened_plasma_energy_of_free_electrons_eV": 2.81, "polarisation_of_plasmon_and_onset": "none, as they are those of the mean ε", "lowest_plasmon_eV": 15.98, "interband_onset_eV": null, "reflectance_percent": {"450 nm": 54, "550 nm": 51, "633 nm": 52, "650 nm": 51}, "permittivity_at_633_nm": {"ε1": 7.3, "ε2": 22}, "interband_ε2": {"0.5 eV": 64, "0.75 eV": 36, "1 eV": 29, "1.25 eV": 22, "1.5 eV": 18, "2 eV": 22, "3 eV": 16, "5 eV": 8.7}, "colour_CIELAB": {"L*": 77, "a*": 1, "b*": -2, "C*": 2}, "sunlight_absorbed_by_an_opaque_piece_percent": 46, "daylight_through_a_10_nm_film_percent": 21, "width_of_hyperbolic_range_eV": 0.0, "absorption_of_a_small_sphere_in_water_um2_per_um3": {"400 to 700 nm": 12, "700 to 1350 nm": 5.7}, "mean_interband_ε2_from_800_to_2500_nm": 31}, "ground_state": {"method": "r²SCAN", "program": "dft", "energy_above_hull_meV_per_atom": 39, "magnetic_order": "antiferromagnetic"}, "notes_on_the_results": {"notes": ["The mean ε₁ first rises through zero at 0.91 eV, but with an ε₂ of 30 that is too damped to count as a plasmon. The lowest zero that is sharp, or has little loss, is the plasmon at 15.98 eV.", "Up to 8 eV, the mean ε₂ of the transitions between bands has local peaks of 22 at 2.0 eV and 11 at 6.1 eV. It is already over 1 at 0.3 eV, the lowest energy that is looked at, so no onset is given. A clear window, in which it stays under 1 just above the plasmon, is looked for only where the plasmon lies under 5 eV.", "At 633 nm, depending on the polarisation, it reflects 50% across c and 55% along c, a contrast of 5 points.", "The absorption of a small sphere of it in water has no strong, clear peak between 0.5 and 5 eV, but rises to 57 μm² per μm³ by 5 eV. The sphere's plasmon needs ε₁ near −3.5 and a small ε₂.", "From 2.62 eV to 3.13 eV, ε₁ is negative for one polarisation and positive for another, and that is the widest of several such stretches. But to count as hyperbolic it has to be larger in size than ε₂ in both, and no such range is 0.05 eV wide. Within that stretch it comes nearest at 3.00 eV, where ε is −3.0 + 16i across c and 2.1 + 16i along c.", "The remaining notes are on the crystal's structure and ground state.", "DFT often gives a metal weak moments that the real one lacks, so this one's may not be real."]}, "run_times": {"this_property": ["r²SCAN single point with independent-particle optics (9 atoms, 486 k-points, 136 bands, k·p interpolation between the k-points, spin-polarised): 78 s on 16 vCPUs (AMD EPYC)."]}}